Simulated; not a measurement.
{"material": "R-3m PdCoO₂(0001) on P6₃/mmc AuSn(0001)", "family": "joints between two conductors", "design": {"substrate": "AuSn", "film": "PdCoO2", "fit": 1}, "method": "One abrupt interface between two stoichiometric slabs in vacuum, at 0 K, with the film strained to the substrate. Indices are on the axes of each space group's standard setting. Each crystal was relaxed beforehand in r²SCAN+rVV10 in VASP. The learned potential PET-MAD ranked its faces and endings, and with D3 chose the arrangement, and but for magnetic metals and some other magnets set the film's thinning and inner displacements and each slab's far face, which DFT holds as they are. r²SCAN+rVV10 in our DFT code (PAW, 480 eV, dipole correction) relaxed up to 6 Å on each side of the interface, and the same atoms of each slab alone, for up to three pairs of endings. The values are those of the pair with the highest work of separation less the cost of its two cuts, which is the potential's less what the bare slabs gain in DFT.", "check_against_measurements": {"summary": "The works were compared with published values for 30 pairs. The 6 pairs of solid elements, whose values rest on estimated surface energies, were 0.27 J/m² off (root mean square), but the 24 of a metal on a carbide, nitride or boride, mostly measured as liquid drops and then raised by 28% (the median by which the solid metals' calculated surface energies exceed their liquids' measured surface tensions), were 1.3 J/m² too high on average, and their differences hardly beat predicting none (1.15 against 1.26 J/m²). The work functions of 41 faces, nearly all of elements, were 0.31 eV off, and 0.11 eV too low on average. Works between other compounds, and the distance, are unchecked. About a fifth of the library was added after this comparison: most of its magnets, ordered alloys and semimetals, every crystal of over 24 atoms, and those with Pr, Nd or a noble gas.", "properties": {"work of separation": {"bar": "missed, with an error in a change of 1.18 J/m², against a bar of 0.45 and 1.44 for predicting no change", "least_change_taken_as_resolved": "1.45 J/m²"}, "contact potential": {"bar": "missed, with an error in a change of 0.41 eV, against a bar of 0.30 and 0.82 for predicting no change", "least_change_taken_as_resolved": "0.45 eV"}}}, "warnings": ["Nothing tests how far the two crystals would react in time, or whether this interface could be grown. Other faces, endings or oxygen contents can give very different values."], "caution": "Some of these results are doubtful; see the notes after them.", "substrate": {"formula": "AuSn", "space_group": "P6_3/mmc", "lattice_lengths_A": [4.334, 4.334, 5.586], "face": "(0001)", "cells_in_the_ending": 1, "outer_planes_before_relaxing": "Au, Sn at 1.4 Å, Au at 2.8 Å", "on_the_relaxed_bare_face": "each element's outermost atom lies at a depth of 0.0 Å for Au and 0.3 Å for Sn", "bare_work_function_eV": 4.66}, "film": {"formula": "PdCoO2", "space_group": "R-3m", "lattice_lengths_A": [2.817, 2.817, 17.74], "face": "(0001)", "cells_in_the_ending": 1, "outer_planes_before_relaxing": "Pd, O at 2.0 Å, Co at 3.0 Å", "on_the_relaxed_bare_face": "each element's outermost atom lies at a depth of 0.0 Å for Pd, 2.0 Å for O and 3.0 Å for Co", "note": "The lattice lengths are the unstrained crystal's, and the bare levels the strained film's.", "bare_work_function_eV": 4.47}, "fit": "7 cells of PdCoO₂(0001) on 3 of AuSn(0001), with [5-4-10] along [1-100], in 48.8 Å² and 86 atoms; the film is strained by +0.7% and +0.7% in the plane and −0.1% along its normal", "values": {"work_of_separation_J_per_m2": 3.38, "shortest_distance_across_A": 2.56, "contact_potential_eV": -0.19}, "standard_errors": {}, "definitions": {"work_of_separation_J_per_m2": "The energy to part the interface into two relaxed slabs, with the film still strained.", "shortest_distance_across_A": "The shortest distance between an atom of the substrate and one of the film.", "contact_potential_eV": "The film's work function less the substrate's, on the bare faces that join."}, "search": ["the learned potential PET-MAD, with D3's dispersion, relaxed 64 placings of 4 pairs of endings, and has a work of separation of 3.23 J/m² for this one", "AuSn ends, before relaxing and in one cell of its face, in Au, Sn at 1.4 Å, Au at 2.8 Å", "PdCoO₂ ends, before relaxing and in one cell of its face, in Pd, O at 2.0 Å, Co at 3.0 Å"], "other_endings": ["in the same DFT with AuSn ending in Sn, Au at 1.4 Å, Sn at 2.8 Å, which ranks 0.22 J/m² behind: contact potential +0.12 eV and work of separation 3.18 J/m², with a bare work function of 4.35 eV for AuSn and Pd–Sn nearest across (its joined cell's furthest atom, of Sn, moved 0.48 Å)", "in the same DFT with AuSn ending in Sn, Au at 1.4 Å, Sn at 2.8 Å and PdCoO₂ ending in O, Co at 1.0 Å, O at 1.9 Å, which ranks 0.79 J/m² behind: contact potential +3.55 eV and work of separation 2.64 J/m², with a bare work function of 4.35 eV for AuSn, a bare work function of 7.90 eV for PdCoO₂ and O–Sn nearest across (its joined cell's furthest atom, of Sn, moved 0.37 Å)"], "bonding": "shortest distance across 2.56 Å (Pd–Sn, the film's atom first); contacts within 1.17 times their covalent radii and 0.7 Å of both atoms' shortest: Pd–Sn 18.4 per nm² at 2.56–2.80 Å, Pd–Au 18.4 per nm² at 2.72–2.92 Å", "structure": {"cell_A": [[0.0, 7.507, 0.0], [-6.501, -3.754, 0.0], [0.0, 0.0, 38.4]], "symbols": "Sn Au Sn Au Sn Au Sn Au Sn Au Sn Au Sn Au Sn Au Sn Au Sn Au Sn Au Sn Au Sn Au Sn Au Sn Au O Co O Pd O Co O Pd O Co O Pd O Co O Pd O Co O Pd O Co O Pd O Co O Pd O Co O Pd O Co O Pd O Co O Pd O Co O Pd O Co O Pd O Co O Pd O Co O Pd", "substrate_atoms": 30, "positions_from_the_learned_potential_A": [[-2.17, 1.25, 7.32], [-4.34, 0.0, 8.51], [-4.34, 2.5, 9.96], [-4.34, -0.0, 11.39], [-2.17, 1.25, 12.8], [-4.33, -0.0, 14.19], [-4.35, 2.66, 15.57], [-4.09, 0.28, 16.84], [-1.39, 6.13, 19.21], [-4.28, -1.15, 19.08], [-4.34, -2.5, 7.32], [-0.01, 0.0, 8.51], [-0.0, 2.5, 9.96], [-0.0, -0.0, 11.39], [-4.33, -2.5, 12.8], [0.0, 0.0, 14.19], [-6.39, -1.31, 15.64], [-0.0, 7.45, 17.16], [-3.7, 3.77, 19.19], [-5.28, 1.62, 18.95], [-0.01, 5.0, 7.32], [-2.17, 3.75, 8.51], [-2.17, -1.25, 9.96], [-2.17, 3.75, 11.39], [-6.5, 1.25, 12.8], [-2.17, 3.75, 14.19], [-2.11, 6.22, 15.59], [-2.03, 3.64, 17.01], [-0.45, 3.02, 19.21], [-2.36, 1.13, 18.89], [-2.79, -0.53, 31.08], [-1.24, 0.01, 30.22], [-6.19, -3.21, 29.24], [-6.19, -3.21, 27.28], [-6.19, -3.21, 25.29], [-2.78, -0.53, 24.33], [-1.23, 0.01, 23.41], [-1.27, 0.14, 21.31], [-4.64, -2.67, 31.08], [-3.1, 5.37, 30.22], [-1.55, 5.91, 29.24], [-1.55, 5.9, 27.28], [-1.55, 5.9, 25.29], [-4.64, -2.68, 24.35], [-3.09, 5.36, 23.4], [-3.07, 5.39, 21.3], [-1.86, 4.3, 31.08], [-0.31, 4.83, 30.22], [-5.26, 1.62, 29.24], [-5.26, 1.61, 27.28], [-5.26, 1.61, 25.28], [-1.85, 4.29, 24.34], [-0.31, 4.83, 23.39], [-0.31, 4.83, 21.28], [-6.5, 2.69, 31.08], [-4.95, 3.23, 30.22], [-3.4, 3.76, 29.24], [-3.4, 3.76, 27.28], [-3.4, 3.75, 25.28], [-0.0, 6.44, 24.34], [-4.96, 3.23, 23.41], [-5.02, 3.18, 21.32], [-3.71, 2.15, 31.08], [-2.17, 2.69, 30.22], [-0.62, 3.22, 29.24], [-0.62, 3.22, 27.28], [-0.61, 3.22, 25.29], [-3.71, 2.15, 24.33], [-2.16, 2.69, 23.39], [-2.19, 2.72, 21.24], [-0.93, 1.62, 31.08], [-5.88, -1.6, 30.22], [-4.33, -1.07, 29.24], [-4.33, -1.07, 27.28], [-4.33, -1.07, 25.28], [-0.93, 1.61, 24.34], [-5.88, -1.61, 23.41], [-5.8, -1.63, 21.34], [-5.57, 0.01, 31.08], [-4.02, 0.54, 30.22], [-2.48, 1.08, 29.24], [-2.48, 1.08, 27.28], [-2.48, 1.08, 25.28], [-5.57, 0.0, 24.33], [-4.02, 0.54, 23.39], [-4.03, 0.58, 21.31]], "relaxed_positions_A": [[-2.17, 1.25, 7.32], [-4.34, 0.0, 8.51], [-4.34, 2.5, 9.96], [-4.34, -0.0, 11.39], [-2.17, 1.25, 12.8], [-4.33, 0.0, 14.19], [-4.34, 2.73, 15.68], [-4.13, 0.27, 16.82], [-1.4, 6.06, 19.17], [-4.35, -1.17, 19.06], [-4.34, -2.5, 7.32], [-0.01, 0.0, 8.51], [-0.0, 2.5, 9.96], [-0.0, -0.0, 11.39], [-4.33, -2.5, 12.8], [0.0, 0.0, 14.19], [-6.41, -1.27, 15.72], [-0.03, 7.55, 17.18], [-3.77, 3.75, 19.15], [-5.31, 1.57, 18.94], [-0.01, 5.0, 7.32], [-2.17, 3.75, 8.51], [-2.17, -1.25, 9.96], [-2.17, 3.75, 11.39], [-6.5, 1.25, 12.8], [-2.17, 3.75, 14.19], [-2.09, 6.28, 15.62], [-2.01, 3.82, 17.04], [-0.51, 2.88, 19.18], [-2.45, 1.03, 18.9], [-2.8, -0.55, 31.07], [-1.25, -0.01, 30.21], [-6.2, -3.23, 29.23], [-6.2, -3.23, 27.27], [-6.2, -3.23, 25.28], [-2.79, -0.55, 24.32], [-1.24, -0.01, 23.38], [-1.28, 0.06, 21.28], [-4.65, -2.69, 31.07], [-3.11, 5.35, 30.21], [-1.56, 5.89, 29.23], [-1.56, 5.88, 27.27], [-1.56, 5.88, 25.28], [-4.65, -2.7, 24.33], [-3.1, 5.34, 23.37], [-3.08, 5.36, 21.26], [-1.87, 4.28, 31.07], [-0.32, 4.82, 30.21], [-5.27, 1.6, 29.23], [-5.27, 1.59, 27.27], [-5.27, 1.59, 25.28], [-1.87, 4.27, 24.32], [-0.32, 4.81, 23.37], [-0.32, 4.77, 21.24], [-6.51, 2.67, 31.07], [-4.96, 3.21, 30.21], [-3.41, 3.74, 29.23], [-3.41, 3.74, 27.27], [-3.41, 3.73, 25.28], [-0.01, 6.42, 24.33], [-4.97, 3.21, 23.39], [-5.03, 3.16, 21.3], [-3.72, 2.14, 31.07], [-2.18, 2.67, 30.21], [-0.63, 3.21, 29.23], [-0.63, 3.2, 27.27], [-0.63, 3.21, 25.28], [-3.72, 2.13, 24.32], [-2.18, 2.67, 23.37], [-2.23, 2.67, 21.21], [-0.94, 1.6, 31.07], [-5.89, -1.62, 30.21], [-4.34, -1.08, 29.23], [-4.34, -1.09, 27.27], [-4.34, -1.09, 25.28], [-0.94, 1.59, 24.33], [-5.89, -1.63, 23.39], [-5.83, -1.66, 21.33], [-5.58, -0.01, 31.07], [-4.03, 0.53, 30.21], [-2.49, 1.06, 29.23], [-2.49, 1.06, 27.27], [-2.49, 1.06, 25.27], [-5.58, -0.02, 24.32], [-4.04, 0.52, 23.36], [-4.05, 0.54, 21.3]], "largest_force_eV_per_A": 0.049}, "notes_on_the_results": {"warnings": ["The joined cell has rearranged, moving an atom of Sn in AuSn by 2.9 Å, and another search could end elsewhere.", "Alone, the slab of AuSn has rearranged, moving an atom of Au by 3.1 Å. Its bare levels are that slab's, and the work is measured against it."]}, "run_times": ["structure search with the learned potential PET-MAD and D3 (86 atoms): 349 s on 16 vCPUs (AMD EPYC).", "r²SCAN+rVV10 relaxation of a slab in our DFT code, 7 runs (30 to 86 atoms): 40 to 864 s each on 16 vCPUs (AMD EPYC, Intel Xeon).", "r²SCAN+rVV10 single point of a slab in our DFT code, 7 runs (30 to 86 atoms): 54 to 752 s each on 16 vCPUs (AMD EPYC, Intel Xeon)."]}